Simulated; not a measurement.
{"material": "amorphous Al₇₇Ge₁₃B₁₀ oxide", "family": "silicate glasses and oxynitrides", "design": {"base": "Al", "second": "B", "second_percent": 10, "third": "Ge", "third_percent": 13, "fourth": null, "fourth_percent": 0, "nitrogen": 0}, "nominal_atomic_percent": {"Al": 30.02, "B": 3.9, "Ge": 5.07, "O": 61.01}, "method": "One cell of this glass, which learned potentials quenched from the melt and DFT then relaxed. One cell's values scatter about the glass's. Springs kept the hot anions from pairing. So fast a quench leaves more disorder than a real glass has, and the composition may really crystallise or unmix. VASP then calculated the cells in r²SCAN+rVV10 at one k-point, without spin. A cell counts as relaxed if no force is over 0.15 eV/Å. A learned potential proposes how the ions follow a strain or a field, and directions in which it slides are pinned. That can leave one cell's modulus a fifth too high. The moduli are Voigt's averages, an upper bound. Neighbours are counted within 1.32 times the cation's usual distance to its three nearest anions, and their means are over the cations. The mean bond length averages each kind of bond's median. The formation energy is from the elements' crystals and molecules, whose runs had their own cutoff and k-meshes, with no correction. The electrons' responses are plain r²SCAN's. The spectrum is of independent electrons on a finer mesh, with the empty bands raised by HSE06's shift. Tauc's line is fitted where α is 30,000 to 200,000 per cm, and no gap is given where it ends well below the cells' lowest transitions. The index is at 633 nm, from ε∞ in a finite field, with that spectrum's dispersion.", "check_against_measurements": {"summary": "Against measurements on dense films and bulk glasses of oxides and oxynitrides, this method's mean error, and its root-mean-square error in a change, were: density 1% low and 5% (45 cases); Young's modulus 18% low and 21% (29 cases); index 1% high and 3% (34 cases); dielectric constant κ 3% low and 37% (76 cases); Tauc gap 13% low and 23% (31 cases, and 1 with no value). Over amorphous materials of all sorts, they were 1% high and 2% for 50 bond lengths, and 1% high and 13% for 53 coordination numbers. No formation energy or thermal conductivity was compared.", "properties": {"density": {"bar": "met", "least_change_taken_as_resolved": "12%"}, "Young's modulus": {"bar": "missed, with an error in a change of 21% (23% among films), against a bar of 11% and 64% for predicting no change", "least_change_taken_as_resolved": "26%"}, "refractive index": {"bar": "missed, with an error in a change of 4.1% among films, against a bar of 3.5% and 19% for predicting no change", "least_change_taken_as_resolved": "7%"}, "dielectric constant κ": {"bar": "missed, with an error in a change of 37% (45% among films), against a bar of 15% and 90% for predicting no change", "least_change_taken_as_resolved": "57%"}, "Tauc gap": {"bar": "missed, with an error in a change of 23%, against a bar of 9% and 39% for predicting no change", "least_change_taken_as_resolved": "26%"}, "mean bond length": {"bar": "missed, with an error in a change of 2.7% among films, against a bar of 2% and 22% for predicting no change", "least_change_taken_as_resolved": "4%"}, "mean coordination number": {"bar": "missed, with an error in a change of 13% (15% among films), against a bar of 10% and 69% for predicting no change", "least_change_taken_as_resolved": "17%"}}}, "atoms_in_the_cell": {"Al": 30, "B": 4, "Ge": 5, "O": 61}, "density_g_per_cm3": 3.507, "youngs_modulus_gpa": 128.933, "mean_coordination": 4.462, "mean_bond_length_angstrom": 1.783, "formation_energy_ev_per_atom": -2.956, "static_dielectric_constant": 9.87, "refractive_index": 1.712, "bulk_modulus_gpa": 104.898, "shear_modulus_gpa": 49.775, "electronic_dielectric_constant": 2.886, "hse06_gap_between_levels_at_gamma_ev": 5.453, "failures": [], "structure_from_the_learned_potential": {"cubic_cell_side_angstrom": 10.12, "positions_angstrom": {"Al": [[6.675, 8.731, 7.94], [3.629, 7.874, 8.107], [0.614, 6.594, 6.184], [9.828, 4.224, 7.792], [4.887, 3.207, 9.49], [8.629, 10.082, 9.208], [5.489, 6.177, 9.509], [6.895, 9.219, 1.35], [2.191, 3.176, 10.012], [3.79, 5.155, 1.844], [3.307, 0.404, 9.151], [7.135, 2.594, 6.336], [1.043, 3.488, 2.63], [5.55, 5.24, 6.864], [6.063, 7.843, 4.876], [0.483, 1.052, 0.562], [3.845, 9.792, 5.784], [8.18, 3.014, 0.208], [8.388, 5.022, 5.42], [2.53, 4.278, 7.393], [3.54, 6.524, 5.484], [6.554, 2.262, 1.984], [0.14, 8.486, 1.221], [5.666, 4.257, 4.076], [1.777, 6.527, 3.147], [6.652, 6.41, 2.116], [8.162, 9.857, 5.838], [5.828, 0.831, 4.078], [8.593, 5.819, 0.293], [2.092, 0.231, 3.025]], "B": [[1.005, 9.501, 5.614], [8.149, 6.541, 7.544], [5.597, 1.067, 8.147], [8.516, 4.235, 2.896]], "Ge": [[1.476, 6.532, 9.715], [8.916, 7.765, 3.642], [3.765, 8.102, 1.361], [1.417, 1.577, 7.023], [3.268, 2.661, 4.612]], "O": [[2.318, 2.826, 6.092], [1.99, 4.961, 2.32], [2.111, 1.3, 9.968], [5.616, 8.023, 1.646], [2.114, 2.106, 3.362], [0.667, 0.039, 2.047], [3.808, 4.233, 4.209], [7.186, 1.167, 5.256], [5.255, 6.291, 5.139], [6.56, 0.523, 2.359], [8.396, 5.469, 2.06], [5.621, 2.551, 3.397], [2.733, 0.403, 7.396], [7.173, 7.243, 3.636], [1.924, 6.442, 4.889], [3.418, 9.672, 2.135], [5.324, 7.33, 8.194], [0.607, 2.624, 8.138], [0.37, 0.606, 6.013], [0.035, 9.526, 9.859], [5.482, 5.149, 2.495], [7.856, 7.463, 8.43], [0.377, 7.539, 2.835], [9.946, 6.874, 0.139], [8.231, 10.05, 7.557], [7.045, 8.467, 6.142], [8.821, 4.355, 9.402], [8.146, 3.079, 2.033], [3.751, 3.638, 0.798], [8.921, 1.493, 10.044], [8.968, 9.314, 4.397], [8.456, 8.434, 1.816], [3.474, 6.93, 2.796], [1.048, 4.881, 6.733], [0.648, 8.378, 6.188], [6.466, 2.046, 7.85], [9.434, 6.071, 7.48], [5.896, 3.788, 5.856], [7.524, 4.409, 4.014], [3.734, 5.42, 6.866], [0.776, 2.839, 1.051], [3.295, 3.19, 8.516], [3.702, 8.889, 9.594], [4.268, 1.309, 5.083], [5.151, 9.311, 4.522], [7.28, 5.847, 6.694], [1.557, 4.812, 9.369], [2.021, 7.173, 8.206], [5.347, 10.011, 7.461], [2.134, 9.724, 4.747], [4.028, 6.332, 0.388], [5.558, 4.672, 8.614], [3.64, 8.124, 6.344], [4.793, 1.336, 9.246], [9.339, 6.447, 4.937], [9.789, 4.026, 3.511], [6.402, 2.875, 0.348], [7.022, 9.517, 9.737], [8.639, 3.591, 6.51], [1.928, 7.679, 0.911], [6.903, 6.237, 0.356]]}}, "structure_relaxed_by_dft": {"cubic_cell_side_angstrom": 10.124, "positions_angstrom": {"Al": [[6.682, 8.738, 7.943], [3.642, 7.892, 8.104], [0.613, 6.589, 6.18], [9.818, 4.214, 7.788], [4.893, 3.2, 9.492], [8.638, 10.088, 9.205], [5.485, 6.178, 9.518], [6.897, 9.228, 1.347], [2.203, 3.173, 10.026], [3.794, 5.154, 1.848], [3.305, 0.402, 9.156], [7.128, 2.587, 6.339], [1.044, 3.488, 2.638], [5.545, 5.228, 6.87], [6.065, 7.84, 4.879], [0.482, 1.055, 0.561], [3.83, 9.786, 5.761], [8.186, 3.02, 0.208], [8.387, 5.031, 5.434], [2.519, 4.292, 7.432], [3.543, 6.515, 5.482], [6.554, 2.265, 1.986], [0.147, 8.49, 1.219], [5.666, 4.277, 4.081], [1.777, 6.523, 3.15], [6.657, 6.423, 2.114], [8.162, 9.859, 5.836], [5.818, 0.833, 4.077], [8.597, 5.835, 0.288], [2.088, 0.244, 3.027]], "B": [[0.992, 9.498, 5.618], [8.143, 6.545, 7.546], [5.601, 1.057, 8.169], [8.519, 4.249, 2.904]], "Ge": [[1.5, 6.538, 9.72], [8.923, 7.764, 3.636], [3.765, 8.114, 1.366], [1.422, 1.578, 7.027], [3.27, 2.676, 4.623]], "O": [[2.323, 2.835, 6.106], [1.99, 4.962, 2.316], [2.103, 1.301, 9.962], [5.619, 8.03, 1.639], [2.109, 2.111, 3.368], [0.666, 0.042, 2.043], [3.81, 4.249, 4.203], [7.181, 1.163, 5.26], [5.262, 6.28, 5.138], [6.558, 0.525, 2.361], [8.402, 5.487, 2.06], [5.626, 2.561, 3.406], [2.741, 0.398, 7.397], [7.17, 7.26, 3.632], [1.925, 6.437, 4.891], [3.421, 9.691, 2.143], [5.33, 7.331, 8.203], [0.605, 2.631, 8.14], [0.367, 0.61, 6.014], [0.034, 9.53, 9.86], [5.488, 5.158, 2.493], [7.866, 7.472, 8.433], [0.388, 7.543, 2.83], [9.964, 6.873, 0.136], [8.24, 10.054, 7.554], [7.049, 8.464, 6.144], [8.834, 4.361, 9.409], [8.144, 3.092, 2.033], [3.76, 3.635, 0.805], [8.929, 1.498, 10.041], [8.995, 9.309, 4.414], [8.461, 8.44, 1.81], [3.475, 6.932, 2.802], [1.042, 4.877, 6.736], [0.662, 8.372, 6.208], [6.457, 2.05, 7.855], [9.425, 6.061, 7.463], [5.891, 3.781, 5.858], [7.521, 4.433, 4.022], [3.735, 5.409, 6.863], [0.78, 2.844, 1.053], [3.302, 3.178, 8.523], [3.708, 8.893, 9.6], [4.259, 1.302, 5.074], [5.16, 9.311, 4.522], [7.266, 5.849, 6.7], [1.593, 4.812, 9.359], [2.047, 7.167, 8.204], [5.355, 10.002, 7.482], [2.127, 9.722, 4.744], [4.025, 6.33, 0.391], [5.552, 4.673, 8.623], [3.655, 8.119, 6.337], [4.793, 1.329, 9.27], [9.339, 6.451, 4.938], [9.793, 4.033, 3.519], [6.406, 2.875, 0.347], [7.03, 9.523, 9.737], [8.621, 3.59, 6.516], [1.934, 7.696, 0.909], [6.904, 6.245, 0.351]]}}, "run_times": ["melt and quench on the learned potential PET-MAD-S 1.6 (with VASP's single points, to correct its pressure), 6 runs (100 atoms): 6,679 to 8,645 s each on 4 vCPUs (AMD EPYC).", "r²SCAN+rVV10 relaxation in VASP, 6 runs (100 atoms): 539 to 901 s each on 16 vCPUs (AMD EPYC).", "r²SCAN response to a field in VASP, 4 runs (100 atoms): 999 to 1,650 s each on 16 vCPUs (AMD EPYC, Intel Xeon).", "r²SCAN+rVV10 force constants in VASP, 4 runs (100 atoms): 632 to 1,052 s each on 16 vCPUs (AMD EPYC, Intel Xeon).", "r²SCAN+rVV10 elastic constants in VASP, 6 runs (100 atoms): 1,054 to 1,746 s each on 16 vCPUs (AMD EPYC, Intel Xeon).", "HSE06 levels in VASP, 4 runs (100 atoms): 92 to 203 s each on 16 vCPUs (AMD EPYC, Intel Xeon).", "r²SCAN optical spectrum in VASP, 4 runs (100 atoms): 380 to 734 s each on 16 vCPUs (AMD EPYC, Intel Xeon)."]}